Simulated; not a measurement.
{"formula": "BaGa2Si2O8", "space_group": "C2/c", "property": "the electronic and static permittivities, Born charges and optical vibrations at Γ", "method": {"name": "the dielectric response, starting from the crystal as relaxed in B3LYP", "program": "our DFT code", "run_in": "B3LYP", "as_run": ["Our DFT code calculated the response to a field and the vibrations at Γ by perturbation theory in B3LYP, for the relaxed crystal. The force constants come from a coarser k-mesh than usual, and are corrected by the change that r²SCAN shows between the two."], "by_quantity": ["birefringence: B3LYP, of the electrons alone, at long wavelengths; in size", "refractive index: B3LYP, of the electrons alone, at long wavelengths"], "in_general": "Perturbation theory gives the electronic permittivity and, except in most magnets, the Born charges. Where it can't take the ground state's functional, another stands in. Harmonic vibrations give the ions' part. Against measurements, r²SCAN's electronic permittivity was typically 5% off (HSE06's 2%), at worst 31% high or 66% low, and the top frequency 3%. Across 120 crystals, r²SCAN's static permittivity was typically 4% off below 20, and 21% above. Our DFT code gives the electrons' response and force constants. A repeat uses VASP. Our own scripts take slopes where runs give only forces or Berry phases, impose symmetry and sum rules, find the modes, and apply Gonze and Lee's formulas."}, "notes": ["Our DFT code calculated the response to a field and the vibrations at Γ by perturbation theory in B3LYP, for the relaxed crystal. The force constants come from a coarser k-mesh than usual, and are corrected by the change that r²SCAN shows between the two."], "values": {"electronic_permittivity": 2.59, "static_permittivity": 7.9, "refractive_index": 1.61, "birefringence": 0.014, "lowest_optical_vibration_at_Γ_in_cm⁻¹": 46, "highest_vibration_at_Γ_without_the_longitudinal_shift_in_cm⁻¹": 1065, "highest_vibration_at_Γ_with_the_longitudinal_shift_in_cm⁻¹": 1084}, "structure": {"cell": {"a": 13.623, "b": 13.381, "c": 8.82, "beta": 100.75}, "sites": [["Ba", "8f", 0.1846, 0.251, 0.2141], ["Ga", "8f", 0.0763, 0.1255, 0.5361], ["Ga", "8f", 0.1307, 0.434, 0.887], ["Si", "8f", 0.0764, 0.3622, 0.5222], ["Si", "8f", 0.1438, 0.0712, 0.9048], ["O", "8f", 0.0441, 0.3681, 0.9906], ["O", "8f", 0.0598, 0.1209, 0.9917], ["O", "8f", 0.1067, 0.2506, 0.4696], ["O", "8f", 0.1157, 0.4317, 0.394], ["O", "8f", 0.1323, 0.0491, 0.402], ["O", "8f", 0.1362, 0.3828, 0.6964], ["O", "8f", 0.1441, 0.117, 0.7346], ["O", "8f", 0.249, 0.1148, 0.0049]], "relaxed_in": "B3LYP", "starting_structure": "a measured one from the Crystallography Open Database"}, "notes_on_the_results": {"notes": ["Electronic permittivity ε∞, with the ions held: 2.59 along b, and from 2.57 to 2.61 in the plane of a and c, with a mean of 2.59. Well below the gap and above the vibrations, the mean gives a refractive index of 1.610, and the birefringence is 0.014.", "Born charges in e, as means over directions, with their range over an element's sites: Ba +2.65, Ga +2.79 to +2.80, Si +3.14 to +3.18, O −1.91 to −1.73.", "Static permittivity, with the ions free and the cell held: 7.79 along b, and from 6.32 to 9.54 in the plane of a and c, with a mean of 7.88. Of the 5.29 that the ions add to the mean, 1.17 comes from the vibration at 66 cm⁻¹ (kinetic energy 61% Ba, 20% O and 12% Ga). The lowest vibration that adds 0.1 or more is at 46 cm⁻¹ (63% Ba, 19% O and 12% Ga), and adds 0.18. The polar vibrations' mean frequency, weighted by what each adds and taken over inverse squares, is 98 cm⁻¹.", "Optical vibrations at Γ, without the longitudinal shift, run from 46 to 1065 cm⁻¹, and number 153. The lowest one's kinetic energy is 63% Ba, 19% O and 12% Ga, and the highest one's 67% O and 33% Si. With the field that a long polar wave brings, the highest frequency in any direction is 1084 cm⁻¹."]}, "run_times": {"this_calculation": ["Our DFT code, B3LYP DFPT Γ-point phonons with their ground state (52 atoms, 9 k-points): 2.7 h on 32 vCPUs (AMD EPYC).", "Our DFT code, r²SCAN DFPT Γ-point phonons with their ground state, 2 runs (52 atoms): 2.6 min (9 k-points) and 3.9 min (12 k-points) on 16 vCPUs.", "Our DFT code, B3LYP single point (52 atoms, 4 k-points): 33 s on 16 vCPUs (Intel Xeon).", "Our DFT code, B3LYP DFPT permittivity and Born charges with their ground state (52 atoms, 4 k-points): 12 min on 32 vCPUs (Intel Xeon).", "Together these used 93 vCPU-hours."]}}